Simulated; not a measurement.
{"material": "Cd₀.₃₇₅Mg₀.₆₂₅S/In₀.₁₈₇₅Ga₀.₈₁₂₅As₀.₉₃₇₅Sb₀.₀₆₂₅ on Ge(110)", "family": "junctions between semiconductors of different families", "design": {"substrate": "Ge", "face": "110", "first": "Cd0.375Mg0.625S", "second": "In0.1875Ga0.8125As0.9375Sb0.0625"}, "method": "VASP, version 6.6.1. Each layer is strained to the substrate's lattice and relaxed in r²SCAN+rVV10, an alloy as one quasirandom cell of 32 atoms. Its band edges are HSE06's, plus the shift that spin–orbit coupling gives the valence edge at Γ in r²SCAN. An alloy's conduction edge is the centre of its lowest valley, by our own unfolding of the cell's states. A cubic alloy's valence edge comes from the centre of its cell's three top levels, which our own code splits again by the standard three-band formula, with the parent crystals' calculated splitting under that strain and the cell's own strength of spin–orbit coupling. A superlattice of the two, of 24 to 128 atoms and relaxed in r²SCAN, lines them up by the electrostatic potential at its inner atoms. Our own optimiser moves the atoms, and a step whose electrons don't converge is discarded and repeated with another algorithm.", "check_against_measurements": {"summary": "Against 14 measured junctions between families, the barrier for holes missed by 0.38 eV on average and by up to 0.75. Ten have germanium or its tin alloy as one side, six of them from one laboratory, and all ten steps came out too large in size. Only two join a III–V to a II–VI, and both came out about 0.2 eV too small. The other two, with silicon and copper chloride, came out 0.6 eV too small, and silicon-rich layers were left out of these rules after that was seen. Ten were measured on (001), where the offset depends on the interface's make-up, and all were calculated on (110). Barriers for electrons missed by 0.34 on average, their changes were no better than predicting none, and the gaps weren't scored.", "properties": {"barrier for holes": {"bar": "missed, with values 0.38 eV off on average against a bar of 0.34, though its error in a change is 0.17 where predicting no change has 0.49", "least_change_taken_as_resolved": "0.65 eV"}}, "failed": {"barrier for electrons": "an error in a change of 0.34 eV, against a bar of 0.17 and 0.33 for predicting no change"}}, "no_result": "The relaxation of Cd₀.₃₇₅Mg₀.₆₂₅S did not settle in 14 steps.", "run_times": ["r²SCAN+rVV10 relaxation of a strained layer in VASP, with no result: 4,336 s on 16 vCPUs (Intel Xeon).", "r²SCAN+rVV10 relaxation of a strained layer in VASP (32 atoms): 1,593 s on 16 vCPUs (AMD EPYC)."]}